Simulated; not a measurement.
{"formula": "EuNiGe", "space_group": "P2_1/c", "property": "electric field gradients and quadrupole couplings", "method": {"name": "r²SCAN", "program": "our DFT code", "known_error": "In our tests on 74 crystals, none a known magnet or with a U, 83 quadrupole couplings lay typically 10% from the measured ones, but small ones can be far off, and in four salts with nearly degenerate d orbitals Fe's Mössbauer splittings were mostly 1.6 to 3 times too large."}, "notes": ["The gradients are for atoms at rest. Vzz is the tensor's principal value of largest size. A coupling is the size of eQVzz/h, for the isotope's tabulated quadrupole moment Q (Stone, IAEA, INDC(NDS)-0833, 2021).", "Spin–orbit coupling is left out, which can move the gradients at and beside Eu. In our tests it moved some heavy elements' by next to nothing, and Bi's in Bi₂Se₃ by over half.", "The gradient at Ni is less sure than the known error says. In our repeats of gradients over 0.3 × 10²¹ V/m² that passed our other checks, our DFT code's and VASP's sizes differed by over a quarter at 17 of 48 sites of Ni and 12 of 44 of Ir, against 4% of all others.", "We haven't compared a gradient at Eu with measurement, so the known error doesn't cover it.", "The gradients are those of the magnetic state, whose order, uneven filling of the orbitals or slight distortion can give a site a gradient or an asymmetry that the structure's symmetry forbids. Where it makes a site's atoms differ, the largest is given. An NQR line leaves out the hyperfine field of that order, which would split it.", "The remaining notes are on the crystal's structure and ground state.", "r²SCAN puts Eu's filled 4f levels too high, which narrows the gap of a compound of divalent Eu or closes it, and its volume can be 5% too small. It also binds trivalent Eu too weakly, by about 0.6 eV for each Eu atom beyond its usual error, in our test against measurement.", "r²SCAN can choose the wrong magnetic order in a metal."], "caution": "Some of these results are doubtful; see the notes after them.", "values": {"sites": {"Eu": {"Vzz_1e21_V_per_m2": -3.34, "asymmetry": 0.16, "Vzz_axis": "towards a neighbouring Ni", "isotope": "151Eu", "quadrupole_coupling_size_MHz": 73.0, "highest_NQR_line_MHz": 21.8}, "Ni": {"Vzz_1e21_V_per_m2": 2.59, "asymmetry": 0.95, "isotope": "61Ni", "quadrupole_coupling_size_MHz": 10.1, "highest_NQR_line_MHz": 5.78}, "Ge": {"Vzz_1e21_V_per_m2": -9.67, "asymmetry": 0.96, "isotope": "73Ge", "quadrupole_coupling_size_MHz": 45.8, "highest_NQR_line_MHz": 7.03}}}, "structure": {"cell": {"a": 6.101, "b": 6.156, "c": 7.513, "beta": 120.46}, "sites": [["Eu", "4e", 0.1975, 0.1394, 0.394], ["Ni", "4e", 0.3868, 0.5952, 0.3262], ["Ge", "4e", 0.2752, 0.6455, 0.5765]], "relaxed_in": "r²SCAN", "starting_structure": "a calculated one from the Materials Project"}, "ground_state": {"method": "r²SCAN", "program": "our DFT code", "energy_above_hull_meV_per_atom": 0, "magnetic_order": "ferromagnetic"}, "notes_on_the_results": {"notes": ["At Ni and Ge, a coarser mesh of k-points may change the gradient by up to a quarter, or by 0.04 × 10²¹ V/m² where it is small.", "Where the asymmetry is near 1, Vzz's sign and axis say little."]}, "run_times": {"this_property": ["Our DFT code, r²SCAN single point with electric field gradients, 2 runs (12 atoms, spin-polarised): 1.7 min (336 k-points) and 3.4 min (840 k-points) on 16 vCPUs (AMD EPYC)."]}}